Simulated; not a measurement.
{"formula": "AgNiF5", "space_group": "C2/c", "property": "altermagnetism and spin splitting", "method": {"name": "r²SCAN+U (U = 2.4 eV on Ni)", "program": "dft", "known_error": "Its classing of a given order agreed with a second analysis for all 137 antiferromagnets in our tests, so it is as sure as the calculated order and structure."}, "notes": ["These values belong to the calculated collinear order, which may well not be the real one, and another order would have others.", "The remaining notes are on the crystal's structure and ground state.", "A non-collinear magnetic order, of which none was calculated, may be lower.", "In our tests on five chlorides and bromides, the gap in r²SCAN with a U was up to 1.5 eV too narrow. We have tested no fluoride, whose gap may be several eV too narrow.", "r²SCAN+U can choose the wrong magnetic order, or give one to a crystal that really has none."], "values": {"is_altermagnet": false, "largest_spin_moment_within_a_sphere_μB": 1.68, "best_other_order_less_best_altermagnet_meV_per_magnetic_atom": -4.4}, "structure": {"cell": {"a": 7.083, "b": 7.5, "c": 7.498, "beta": 112.05}, "sites": [["Ag", "4a", 0, 0, 0], ["Ni", "4b", 0, 0.5, 0], ["F", "4e", 0, 0.4412, 0.25], ["F", "8f", 0.0374, 0.2483, 0.9493], ["F", "8f", 0.1996, 0.0503, 0.3827]], "relaxed_in": "r²SCAN+U (U = 2.4 eV on Ni)", "starting_structure": "a calculated one, made by putting other elements into a structure from the Materials Project or the Crystallography Open Database and relaxing it with the learned potential PET-OMat"}, "ground_state": {"method": "r²SCAN+U", "program": "dft", "energy_above_hull_meV_per_atom": 19, "magnetic_order": "antiferromagnetic"}, "notes_on_the_results": {"notes": ["In the calculated order, spins are opposed in all of the Ni–Ni pairs at 3.75 Å and in all at 5.16 Å. The real crystal's pattern can be another.", "It isn't an altermagnet, since a translation takes one spin's atoms to the other's, which makes the two spins' bands the same at every k-point. Of the orders that were searched, the best altermagnet lies 4.4 meV per Ni higher. That compares the best order of each sort on the structure and k-points of the search's rougher runs, and so leaves out what each gains by relaxing."]}}